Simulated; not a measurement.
{"formula": "Sr2Ni3PdSb4", "space_group": "P-4m2", "property": "Bader charges", "method": {"name": "r²SCAN, with Bader's analysis of the density", "program": "our DFT code", "known_error": "In our tests on over 100 crystals, our DFT code's and VASP's mean charges of an element differed by 0.01 e in the median, and by about 0.3 e at most, in perchlorates, where our DFT code's match a calculation with all the electrons."}, "notes": ["Sites are numbered by element in the order of the structure's list, and are given only where an element's atoms differ by 0.05 e or more.", "A Bader charge is not an oxidation state: in a salt it's usually smaller, and in an alloy it also counts how the atoms share the space.", "Our own script averages the atoms' charges, and gives any maximum of the density on a bond between two like atoms of a non-metal or metalloid to those atoms.", "Electrons between the atoms, as in an electride, count as an atom's unless the density has a maximum there.", "The values leave out spin–orbit coupling."], "values": {"mean_charges_e": {"Sr": 1.4, "Ni": -0.34, "Pd": -0.63, "Sb": -0.29}, "charges_of_unlike_sites_e": {"Ni1": -0.2, "Ni2": -0.4, "Sb1": -0.22, "Sb2": -0.21, "Sb3": -0.36}, "mean_basin_volumes_Å3": {"Sr": 18.6, "Ni": 16.4, "Pd": 21.2, "Sb": 26.3}}, "structure": {"cell": {"a": 4.553, "c": 10.266}, "sites": [["Sr", "2g", 0, 0.5, 0.2443], ["Ni", "1a", 0, 0, 0], ["Ni", "2g", 0, 0.5, 0.6182], ["Pd", "1b", 0.5, 0.5, 0], ["Sb", "1c", 0.5, 0.5, 0.5], ["Sb", "1d", 0, 0, 0.5], ["Sb", "2g", 0, 0.5, 0.8668]], "relaxed_in": "r²SCAN", "starting_structure": "a calculated one from the Alexandria database"}, "ground_state": {"method": "r²SCAN", "program": "our DFT code", "energy_above_hull_meV_per_atom": 4, "magnetic_order": "none"}, "run_times": {"this_property": ["Our DFT code, r²SCAN single point with Bader charges (10 atoms, 432 k-points): 54 s on 4 vCPUs (AMD EPYC)."]}}